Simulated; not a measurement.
{"formula": "Cs2Pb3HgBr8", "space_group": "R3m", "property": "electric field gradients and quadrupole couplings", "method": {"name": "r²SCAN+rVV10", "program": "dft", "known_error": "These runs use's own PAW data, which differ from the ground state's."}, "notes": ["The gradients are for atoms at rest. Vzz is the tensor's principal value of largest size. A coupling is the size of eQVzz/h, for the isotope's tabulated quadrupole moment Q (Stone, IAEA, INDC(NDS)-0833, 2021). A site's number counts its element's sites in the structure's order.", "Spin–orbit coupling is left out, which can move the gradients at and beside Pb and Hg. In our tests it moved some heavy elements' by next to nothing, and Bi's in Bi₂Se₃ by over half.", "We haven't compared a gradient at Pb and Hg with measurement, so the known error doesn't cover it.", "The remaining notes are on the crystal's structure and ground state.", "Without spin–orbit coupling, the gap in r²SCAN+rVV10 of a halide of Tl or Pb is typically about 10% too narrow.", "With spin–orbit coupling a gap in r²SCAN+rVV10 is usually too narrow, so it needn't be nearer the real one than the gap without."], "values": {"sites": {"Cs1": {"Vzz_1e21_V_per_m2": -10.5, "asymmetry": 0.0, "isotope": "133Cs", "quadrupole_coupling_size_MHz": 0.872, "highest_NQR_line_MHz": 0.187}, "Cs2": {"Vzz_1e21_V_per_m2": -8.0, "asymmetry": 0.0, "isotope": "133Cs", "quadrupole_coupling_size_MHz": 0.664, "highest_NQR_line_MHz": 0.142}, "Pb": {"Vzz_1e21_V_per_m2": 9.87, "asymmetry": 0.55}, "Hg": {"Vzz_1e21_V_per_m2": -5.93, "asymmetry": 0.0, "Vzz_axis": "along c (towards a neighbouring Br)", "isotope": "201Hg", "quadrupole_coupling_size_MHz": 55.5, "highest_NQR_line_MHz": 27.7}, "Br1": {"Vzz_1e21_V_per_m2": -0.66, "asymmetry": 0.0, "isotope": "79Br", "quadrupole_coupling_size_MHz": 4.93, "highest_NQR_line_MHz": 2.47}, "Br2": {"Vzz_1e21_V_per_m2": -0.096, "asymmetry": 0.0, "isotope": "79Br", "quadrupole_coupling_size_MHz": 0.713, "highest_NQR_line_MHz": 0.357}, "Br3": {"Vzz_1e21_V_per_m2": -12.6, "asymmetry": 0.04, "isotope": "79Br", "quadrupole_coupling_size_MHz": 93.9, "highest_NQR_line_MHz": 47.0}, "Br4": {"Vzz_1e21_V_per_m2": -14.3, "asymmetry": 0.02, "isotope": "79Br", "quadrupole_coupling_size_MHz": 106, "highest_NQR_line_MHz": 53.3}}}, "structure": {"cell": {"a": 8.781, "c": 27.271}, "sites": [["Cs", "3a", 0, 0, 0], ["Cs", "3a", 0, 0, 0.3593], ["Pb", "9b", 0.1639, 0.8361, 0.8357], ["Hg", "3a", 0, 0, 0.646], ["Br", "3a", 0, 0, 0.2316], ["Br", "3a", 0, 0, 0.7729], ["Br", "9b", 0.1549, 0.8451, 0.1032], ["Br", "9b", 0.1744, 0.8256, 0.565]], "relaxed_in": "r²SCAN+rVV10", "starting_structure": "a calculated one from the Alexandria database"}, "ground_state": {"method": "r²SCAN+rVV10", "program": "dft", "energy_above_hull_meV_per_atom": 131, "magnetic_order": "none"}, "run_times": {"this_property": ["r²SCAN+rVV10 single point with electric field gradients (14 atoms, 108 k-points): 79 s on 4 vCPUs (Intel Xeon)."]}}